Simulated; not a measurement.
{"property": "binding energies and charge levels of a defect pair", "host": "zinc-blende CdTe", "formula": "CdTe", "space_group": "F-43m", "defect": "In on a site of Cd next to an interstitial H", "symbol": "In_Cd–H_i", "method": "The defects' values and the gaps are calculated by DFT, and not measured. The main ones are the hybrid HSE06's, with r²SCAN's beside them where those were obtained. The program is the DFT code, a plane-wave PAW code, at 420 eV, with one mean-value k-point in each supercell. In every functional the cell is held at r²SCAN's lattice, and the host's sites and the distances between them are r²SCAN's. At each charge r²SCAN relaxed many starts in the small cell (sites, bonds made or broken, spins and random moves), and the best of those in the main cell. HSE06 then relaxed the best few at the charges that might be stable, with further starts where a carrier might settle on one atom. Charged cells have Kumagai and Oba's correction (Phys. Rev. B 89, 195205), by our own code, with the static permittivity. Band edges are the perfect crystal's in the same functional, a hybrid's from a coarse mesh plus r²SCAN's change to a fine one, and they aren't shifted to the measured gap. As a check of the size, r²SCAN's lowest structures were relaxed again in the large cell. There is no spin–orbit coupling, dispersion term or vibrational energy. Each run's spin is collinear and fixed. Open shells with no net spin were tried only on dangling bonds in a covalent crystal, or where some moments had turned over by themselves. Holes on separate anions were mostly tried only with parallel spins, so their net spin is undecided.", "known_error": "Against 60 measured levels of pairs, most of them in Si and none a deep one in an oxide, this method's HSE06 missed by 0.09 eV on average and by at most 0.42, so close levels or spins may be in the wrong order, and 14 of the 60 came out metastable or at or beyond a band's edge. Against 18 measured binding energies HSE06 missed by 0.21 eV on average and by at most 0.74, nearly always binding too strongly. Other functionals' values weren't checked against measurements. Levels in wide-gap oxides and nitrides are probably less sure, since they move with the share of exact exchange. The large cell moved about 95% of r²SCAN's levels and bindings by 0.09 eV or less, though it tends to move a layered host's further. Searching 61 defects again, with three times the random moves, found a lower state in HSE06 for 5 of them, by 0.2 to 0.5 eV, and at 7 of 183 stable charges.", "definitions": "The two parts are nearest neighbours of their kinds of site, and an interstitial lies beside its partner or on an atom beside it. A binding energy is the separate parts' energy less the pair's, so it's positive where they attract. At a fixed charge the parts share it in the cheapest way that their counted states allow, which may leave a hole (h⁺) or an electron (e⁻) to the crystal. At a given Fermi level each has its own stable charge, and electrons come and go at that level. A neutral defect is the lowest of its neutral state and its charged ones with their carriers given to the crystal, at the band's edge or self-trapped. Each charge has the lowest sites, shape and spin that were found for it, so a level may join states on unlike sites. Levels are thermodynamic. Stable charges, structures and unlabelled values are HSE06's. A level at or just beyond an edge is of a localised state, and may lie inside the real gap, above all where HSE06's is too narrow. Another functional's values are for the same charges, from its own valence band, and may lie outside its own gap. They're left out where no such state was obtained in it, or its lowest isn't counted. A state isn't counted if a carrier has over 30% of its weight spread on the far half of the atoms, so shallow, hydrogen-like levels are missing, and such a donor or acceptor shows as charged across the gap. Nor is one in which the host breaks down at an extreme charge, by joining its anions with more holes than the parts bring or by further atoms leaving their sites, though most that have a milder charge's shape do count, as do most pairs with v_O at +2. Such states weren't searched in full. A state's energy is its cell's less the perfect cell's, with its electrons exchanged at the valence band's top and no reservoir for its atoms. Its nearest atoms are in Å from its middle. An atom's moment is the spin in its share of the cell, which can be a neighbour's dangling bond's. A small v is a vacancy.", "notes_with_values_in_HSE06_unless_they_name_another_method": [], "band_gap_eV": {"HSE06": 1.51, "r2SCAN": 1.17}, "binding_energies": {"at_fixed_charge": [{"reaction": "In_Cd(+1) + H_i(+1) → In_Cd–H_i(+2)", "binding_eV": {"HSE06": -0.38, "r2SCAN": -0.37, "r2SCAN_in_the_large_cell": -0.37}}, {"reaction": "In_Cd(+1) + H_i(-1) → In_Cd–H_i(0)", "binding_eV": {"HSE06": 0.78, "r2SCAN": 0.75, "r2SCAN_in_the_large_cell": 0.75}}], "by_fermi_level_in_HSE06": [{"fermi_level": "the valence band's top", "reaction": "In_Cd(+1) + H_i(+1) → In_Cd–H_i(+2)", "binding_eV": {"HSE06": -0.38}}, {"fermi_level": "mid-gap", "reaction": "In_Cd(+1) + H_i(+1) → In_Cd–H_i(+2)", "binding_eV": {"HSE06": -0.38}}, {"fermi_level": "the conduction band's bottom", "reaction": "In_Cd(+1) + H_i(-1) → In_Cd–H_i(0)", "binding_eV": {"HSE06": 0.78}}], "between_neutral_defects_in_HSE06": {"binding_eV": {"HSE06": 1.13}, "with_their_carriers_in_the_crystal": ["In_Cd(+1)", "H_i(+1)"]}}, "stable_charges_in_HSE06": [2, 0], "charge_transition_levels": [{"transition": "(+2/0)", "above_valence_band_eV": {"HSE06": 0.76, "r2SCAN": 0.46, "r2SCAN_in_the_large_cell": 0.46}, "below_conduction_band_in_HSE06_eV": 0.75}], "levels_of_metastable_charges_between": [{"transition": "(+2/+1)", "above_valence_band_eV": {"HSE06": 1.06, "r2SCAN": 0.74}, "below_conduction_band_in_HSE06_eV": 0.45}, {"transition": "(+1/0)", "above_valence_band_eV": {"HSE06": 0.46, "r2SCAN": 0.17}, "below_conduction_band_in_HSE06_eV": 1.05}], "parts_alone": {"In_Cd": {"stable_charges_in_HSE06": [1], "charge_transition_levels": []}, "H_i": {"stable_charges_in_HSE06": [1, -1], "charge_transition_levels": [{"transition": "(+1/-1)", "above_valence_band_eV": {"HSE06": 1.34, "r2SCAN": 1.01, "r2SCAN_in_the_large_cell": 1.01}, "below_conduction_band_in_HSE06_eV": 0.17}], "levels_of_metastable_charges_between": [{"transition": "(0/-1)", "above_valence_band_eV": {"HSE06": 0.88, "r2SCAN": 0.56, "r2SCAN_in_the_large_cell": 0.56}, "below_conduction_band_in_HSE06_eV": 0.63}]}}, "states": [{"method": "HSE06", "charge": 2, "stable_for_fermi_levels_eV": [0.0, 0.76], "net_spin_μB": 0, "structure": "One H lies between the sites, with 1 Te at 1.67 Å. One In lies on a 4-fold site of Cd, with 4 Te at 2.79 to 2.90 Å and 1 H at 3.48 Å. Those two atoms are 3.48 Å apart. Of the host's other atoms, these have drawn apart: Te–Cd from 2.84 to 4.08 Å.", "energy_eV": {"HSE06": 2640.47}, "of_which_Kumagai_Oba_correction_eV": 0.378, "nearest_atoms": ["H 1.20 1.19 0.42", "In -1.20 -1.19 -0.42", "Te 0.31 0.33 1.54", "Cd 2.71 2.71 -0.76", "Te -2.74 -2.73 1.32", "Te -2.69 0.59 -1.97", "Te 0.59 -2.68 -1.97", "Te 3.94 0.57 -2.00", "Te 0.57 3.94 -2.00", "Cd 2.39 -1.21 3.09", "Cd -1.22 2.41 3.10"], "next_state_found": {"method": "HSE06", "higher_by_eV": {"HSE06": 0.33}, "net_spin_μB": 0, "structure": "One H lies between the sites, with 1 Te at 1.67 Å. One In lies 0.77 Å from a 4-fold site of Cd, with 1 H at 2.39 Å and 3 Te at 2.75 Å. Those two atoms are 2.39 Å apart."}}, {"method": "HSE06", "charge": 1, "stable_for_fermi_levels_eV": null, "net_spin_μB": 1, "structure": "One H lies between the sites, with 1 Te at 1.89 Å and 1 In at 1.91 Å. One In lies 0.30 Å from a 4-fold site of Cd, with 1 H at 1.91 Å and 3 Te at 2.83 Å. Those two atoms are 1.91 Å apart. Its largest moments, in μB, are 0.36 on Te, 0.18 on H and 0.13 on In.", "energy_eV": {"HSE06": 2641.529}, "of_which_Kumagai_Oba_correction_eV": 0.095}, {"method": "HSE06", "charge": 0, "stable_for_fermi_levels_eV": [0.76, 1.51], "net_spin_μB": 0, "structure": "One H lies between the sites, with 1 In at 1.78 Å, 3 Cd at 2.84 to 2.85 Å and 3 Te at 3.29 Å. One In lies between the sites, with 1 H at 1.78 Å and 4 Te at 2.82 to 3.57 Å. A 4-fold site of Cd is empty, 2.84 Å from the H and 1.06 Å from the In. Those two atoms are 1.78 Å apart.", "energy_eV": {"HSE06": 2641.989}, "of_which_Kumagai_Oba_correction_eV": 0, "nearest_atoms": ["H -0.89 0.89 0.89", "In 0.14 -0.14 -0.14", "Te 2.20 -2.20 -2.20", "Te -0.93 0.93 -2.52", "Te -0.93 -2.52 0.93", "Te 2.52 0.93 0.93", "Cd -2.53 2.53 -0.75", "Cd 0.75 2.53 2.54", "Cd -2.53 -0.76 2.54", "Te -0.88 4.18 0.88", "Te -4.18 0.88 0.88", "Te -0.88 0.88 4.18"], "next_state_found": {"method": "HSE06", "higher_by_eV": {"HSE06": 0.44}, "net_spin_μB": 0, "structure": "One H lies between the sites, with 1 Te at 1.70 Å. One In lies 0.51 Å from a 4-fold site of Cd, with 4 Te at 3.04 to 3.23 Å. Those two atoms are 4.93 Å apart."}}], "search": {"charges_tried": [-2, -1, 0, 1, 2, 3, 4], "r2SCAN_relaxations_in_the_small_cell": 350, "r2SCAN_relaxations_in_the_main_cell": 34, "HSE06_relaxations": 10}, "host_crystal": {"lattice": "relaxed in r²SCAN", "primitive_cell_Å": ["3.2787 -3.2787 0.0000", "-3.2787 0.0000 -3.2787", "3.2787 3.2787 0.0000"], "atoms_Å": ["Cd 0.0000 0.0000 0.0000", "Te 1.6394 -1.6394 -1.6393"], "static_permittivity_in_r2SCAN_xx_yy_zz": [10.7, 10.7, 10.7], "supercells": {"small": {"atoms": 64, "nearest_image_Å": 13.1}, "main": {"atoms": 216, "nearest_image_Å": 19.7, "matrix": [[-3, -6, -3], [-3, 0, 3], [-3, 0, -3]], "k_point": [0.23, -0.23, -0.25]}, "large": {"atoms": 304, "nearest_image_Å": 24.1}}}, "run_times": ["search of many r²SCAN relaxations, four at a time, in the small cell, 11 runs (64 to 65 atoms): 2,553 to 6,036 s each on 16 vCPUs (AMD EPYC).", "r²SCAN relaxation, in the main cell, 35 runs: 7 to 47 s each on one H100.", "HSE06 band edges, in the primitive cell (2 atoms): 16 s on 32 vCPUs (AMD EPYC).", "r²SCAN band edges, in the primitive cell, 2 runs (2 atoms): 8 to 29 s each on 32 vCPUs (AMD EPYC).", "HSE06 relaxation, in the main cell, 11 runs: 29 to 111 s each on one H100.", "r²SCAN relaxation, in the large cell, 3 runs: 12 to 22 s each on one H100."]}